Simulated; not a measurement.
{"reaction": "ZnCl(NEtMe) → ZnCl + NEtMe", "what": "Loss of NEtMe from chloro(ethylmethylamido)zinc as a radical, in the gas", "ligands": {"NEtMe": "ethylmethylamido"}, "about": "Each species is calculated as one uncharged molecule in vacuum, in its lowest form found, whatever its form in a real solid, liquid or vapour. Molecules are chosen to fill series, and some have never been made.", "series": ["Loss of NEtMe from MCl(NEtMe) as a radical, in the gas", "Loss of X from ZnClX as a radical, in the gas", "Loss of NEtMe from Zn(NEtMe)Z as a radical, in the gas"], "method": {"program": "Our DFT code, in Gaussian basis sets, with all electrons and scalar relativity (X2C).", "structures": "Shapes, conformers and spins were searched with the learned potential OrbMol-v2. The lowest few of each spin were then relaxed in PBE0-D3(BJ), which also gave the harmonic vibrations. That used x2c-TZVPPall on C and H, and the energies' basis on other atoms.", "energies": "Single points on those structures, each with a search for lower electronic states, in x2c-TZVPPall (quadruple zeta from K on) with added diffuse functions, and with no counterpoise correction. Open shells are unrestricted, and so is a singlet where that lowers it. Each species has the spin that is lowest in ωB97M-V, which is the main method. ωB97M(2) is a double hybrid.", "CCSD(T)": "On restricted Hartree–Fock orbitals, in x2c-TZVPPall, plus MP2's change on going to x2c-QZVPPall with added diffuse functions. Hf to Hg instead have cc-pwCVTZ-PP and cc-pwCVQZ-PP, with core potentials. The valence is correlated, with any shells just under it, and the rest is frozen. It isn't extrapolated to a complete basis.", "ωB97M-V in PySCF": "A repeat in a second code, PySCF, on the same structures, in def2-TZVPPD, which has core potentials beyond Kr and otherwise no relativity.", "thermal_terms": "An ideal gas at 1 bar, of rigid rotors with PBE0-D3(BJ)'s unscaled harmonic vibrations. The entropy of modes under about 100 cm⁻¹ is damped by Grimme's formula. Only one conformer counts, so entropies and free energies of floppy molecules are rough. All the methods share these terms, and the spin–orbit shift.", "charges_and_bond_orders": "Intrinsic charges and spin populations come from our DFT code's own form of intrinsic atomic orbitals, and bond orders are Wiberg–Mayer indices in similar orbitals.", "spin_orbit_coupling": "Only degenerate radicals' first-order lowering is counted, from their PBE0 orbitals, or for a free atom from our DFT code's built-in PBE atom."}, "check_against_measurements": "This reaction counts as unchecked, as the check had too few cases like it. On 36 measured main-group bond enthalpies (nearly all to H, halogens or alkyls, and none of them to Ga or In), ωB97M-V is off by a mean of 10 kJ/mol (3.1%), and passes the marks that were set beforehand.", "check_of_the_search": "Of 139 random reactions that were searched again, with 2.5 times the effort and other random starts, 0 of 263 species and 2 of 32 saddles came out over 4 kJ/mol lower. The largest fall in a barrier was 41 kJ/mol (13%). The reaction enthalpies moved by a mean of 0.1 kJ/mol (0.04%). That leaves out 1 whose repeat hadn't ended.", "products_less_reactants": {"enthalpy_at_298_K_kJ_per_mol": {"ωB97M-V": 281.4, "PBE0-D3(BJ)": 266.8, "r²SCAN-D4": 262.6, "ωB97M(2)": 292.5, "CCSD(T)": 306.4, "ωB97M-V in PySCF": 277.0}, "agreement": "The 6 values agree on its sign. They span 44 kJ/mol, or 16% of ωB97M-V's.", "its_parts_kJ_per_mol": {"ωB97M-V electronic energy": 290.8, "spin–orbit shift": 0.0, "PBE0-D3(BJ) zero-point energy": -10.8, "heating to 298 K": 1.4}, "PBE0-D3(BJ)_entropy_at_298_K_J_per_mol_K": 166, "ωB97M-V_Gibbs_energy_at_1_bar_kJ_per_mol": {"298 K": 232, "500 K": 197, "700 K": 162}, "D3(BJ)_dispersion's_part_of_PBE0's_value_kJ_per_mol": 9.7}, "the_broken_bond_in_PBE0-D3(BJ)": {"ligand": "NEtMe", "distances_Å": {"Zn–N": 1.793}, "bond_order": 0.54, "relaxed_force_constant_N_per_m": 364, "ligand's_intrinsic_charge_e": -0.65, "ligand's_Bader_charge_e": -0.49, "electronic_energy_to_part_the_unrelaxed_fragments_kJ_per_mol": 280, "their_relaxation_afterwards_kJ_per_mol": {"the rest": -3, "the ligand": -2}}, "ceilings_on_the_rate": {"method": "A rough ceiling, as no path was searched: the equilibrium constant, times the rate at which the two products would rejoin if every collision of hard spheres 5 Å across did so, and at most kT/h. A barrier to rejoining, a change of spin or the need to line up makes the real rate lower, perhaps by powers of ten. It's the forward rate alone, in the high-pressure limit, so a small molecule at a reactor's pressure can be far slower, and a surface far faster. The rates aren't checked against measurements, and an error of 10 kJ/mol changes one 8-fold at 300 °C. The methods share their entropies, whose error can be tenfold too, and isn't in the spread.", "200 °C": {"log10_of_the_rate_per_s": {"ωB97M-V": -12.5, "PBE0-D3(BJ)": -10.9, "r²SCAN-D4": -10.4, "ωB97M(2)": -13.7, "CCSD(T)": -15.2}, "spread_across_methods_in_powers_of_ten": 4.8, "in_ωB97M-V": {"set_by": "the products' parting", "ΔH_kJ_per_mol": 281, "log10_of_the_prefactor_of_exp(−ΔH/RT)_per_s": 18.5}}, "300 °C": {"log10_of_the_rate_per_s": {"ωB97M-V": -7.0, "PBE0-D3(BJ)": -5.7, "r²SCAN-D4": -5.3, "ωB97M(2)": -8.1, "CCSD(T)": -9.3}, "spread_across_methods_in_powers_of_ten": 4.0, "in_ωB97M-V": {"set_by": "the products' parting", "ΔH_kJ_per_mol": 280, "log10_of_the_prefactor_of_exp(−ΔH/RT)_per_s": 18.5}}, "400 °C": {"log10_of_the_rate_per_s": {"ωB97M-V": -3.2, "PBE0-D3(BJ)": -2.1, "r²SCAN-D4": -1.8, "ωB97M(2)": -4.1, "CCSD(T)": -5.2}, "spread_across_methods_in_powers_of_ten": 3.4, "in_ωB97M-V": {"set_by": "the products' parting", "ΔH_kJ_per_mol": 279, "log10_of_the_prefactor_of_exp(−ΔH/RT)_per_s": 18.4}}}, "species": [{"species": "ZnCl(NEtMe)", "name": "chloro(ethylmethylamido)zinc", "formula": "C3H8ClNZn", "spin": "singlet", "starts_relaxed": {"by the learned potential": 32, "by DFT, until clearly higher": 1}, "in_PBE0-D3(BJ)": {"bonds_to_the_centre": [{"ligand": "Cl", "count": 1, "distances_Å": {"Zn–Cl": 2.075}, "bond_order": 0.49, "relaxed_force_constant_N_per_m": 259, "ligand's_intrinsic_charge_e": -0.69}, {"ligand": "NEtMe", "count": 1, "distances_Å": {"Zn–N": 1.793}, "bond_order": 0.54, "relaxed_force_constant_N_per_m": 364, "ligand's_intrinsic_charge_e": -0.65}], "angles_degrees": {"Cl–Zn–N": [179]}, "centre's_charge_e": {"intrinsic": 1.33, "Bader": 1.08}, "dipole_moment_D": 2.41, "highest_filled_level_eV": -6.07, "orbital_gap_eV": 5.32, "zero_point_energy_kJ_per_mol": 290.8, "entropy_at_298_K_J_per_mol_K": 392, "strongest_harmonic_infrared_bands_[cm⁻¹,km/mol]": [[1222, 73], [1280, 60], [2950, 76], [2965, 220], [2999, 44]], "atoms_Å": "Zn 0.000 0.000 0.000; Cl 1.694 -0.388 1.135; C -2.205 -1.903 -0.506; C -2.493 -0.590 -1.200; N -1.448 0.375 -0.989; C -1.684 1.638 -1.635; H -2.113 -1.763 0.577; H -1.278 -2.349 -0.880; H -3.004 -2.625 -0.673; H -3.456 -0.193 -0.838; H -2.629 -0.773 -2.278; H -1.780 1.527 -2.725; H -2.608 2.114 -1.276; H -0.866 2.337 -1.451"}}, {"species": "ZnCl", "name": "zinc monochloride", "formula": "ClZn", "spin": "doublet", "⟨S²⟩_in_ωB97M-V": 0.753, "starts_relaxed": {"by the learned potential": 8, "by DFT, until clearly higher": 1}, "in_PBE0-D3(BJ)": {"bonds_to_the_centre": [{"ligand": "Cl", "count": 1, "distances_Å": {"Zn–Cl": 2.141}, "bond_order": 0.5, "relaxed_force_constant_N_per_m": 191, "ligand's_intrinsic_charge_e": -0.76}], "centre's_charge_e": {"intrinsic": 0.76, "Bader": 0.58}, "centre's_intrinsic_spin_population": 0.76, "dipole_moment_D": 2.68, "highest_filled_level_eV": -6.67, "orbital_gap_eV": 3.07, "zero_point_energy_kJ_per_mol": 2.2, "entropy_at_298_K_J_per_mol_K": 244, "strongest_harmonic_infrared_bands_[cm⁻¹,km/mol]": [[376, 42]], "atoms_Å": "Zn 0.000 0.000 0.000; Cl 0.016 0.738 2.009"}}, {"species": "NEtMe", "name": "ethylmethylaminyl radical", "formula": "C3H8N", "smiles": "CC[N]C", "spin": "doublet", "⟨S²⟩_in_ωB97M-V": 0.754}], "run_times": ["search over shapes, conformers and spins, with the learned potential OrbMol-v2, 3 runs (2 to 14 atoms): 15 to 45 s each on 4 vCPUs (AMD EPYC, Intel Xeon).", "PBE0-D3(BJ) relaxations and vibrations, in our DFT code (14 atoms): 59 s on 8 vCPUs (AMD EPYC).", "single points in four functionals, with PBE0's charges and bond orders, in our DFT code (14 atoms): 59 s on 8 vCPUs (AMD EPYC).", "PBE0-D3(BJ) relaxations and vibrations, in our DFT code, 2 runs (2 to 12 atoms): 14 to 32 s each on 4 vCPUs (AMD EPYC).", "single points in four functionals, with PBE0's charges and bond orders, in our DFT code, 2 runs (2 to 12 atoms): 10 to 47 s each on 4 vCPUs (AMD EPYC).", "CCSD(T) in a triple-zeta basis, and MP2 in a quadruple-zeta one, in our DFT code (14 atoms): 134 s on 16 vCPUs (AMD EPYC).", "CCSD(T) in a triple-zeta basis, and MP2 in a quadruple-zeta one, in our DFT code (2 atoms): 9 s on 4 vCPUs (AMD EPYC).", "CCSD(T) in a triple-zeta basis, and MP2 in a quadruple-zeta one, in our DFT code (12 atoms): 94 s on 8 vCPUs (AMD EPYC).", "PBE0-D3(BJ) single points of the two unrelaxed fragments, in our DFT code (12 atoms): 5 s on 4 vCPUs (AMD EPYC)."]}